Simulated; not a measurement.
{"formula": "Ca3SnBr8", "space_group": "R-3m", "property": "refractive index and optical absorption", "method": {"name": "r²SCAN+rVV10 by independent particles, moved to HSE06's gap, without excitons, local fields, phonons or spin–orbit coupling", "program": "dft", "known_error": "In our tests on 54 crystals with direct gaps over 1.2 eV, it missed the refractive index measured below the gap by 3% on average, while Abbe numbers were about a quarter too high, and absorption near the edge was often only half the measured."}, "notes": ["Local fields would lower the index and the absorption most for light polarised perpendicular to its layers. In our tests on four layered semiconductors, that index less the one within the layers was 0.2 to 0.6 too high, so a large birefringence may be half the real one, and a small one many times too small or of the wrong sign.", "The onsets share the error of HSE06's gap. In our tests on 31 oxides and halides of Zn, Cd, Ga, In, Ge, Sn or Sb, HSE06's gap was nearly always narrower than the measured one, by 0.55 eV on average.", "Coordinates of k are in the reciprocal axes of the conventional cell.", "The remaining notes are on the crystal's structure and ground state.", "The gap of a halide in r²SCAN+rVV10 is typically 25 to 35% too narrow, by our tests."], "caution": "Some of these results are doubtful; see the notes after them.", "structure": {"cell": {"a": 4.239, "c": 75.363}, "sites": [["Ca", "3a", 0, 0, 0], ["Ca", "6c", 0, 0, 0.0827], ["Sn", "3b", 0, 0, 0.5], ["Br", "6c", 0, 0, 0.1893], ["Br", "6c", 0, 0, 0.2713], ["Br", "6c", 0, 0, 0.3539], ["Br", "6c", 0, 0, 0.4366]], "relaxed_in": "r²SCAN+rVV10", "starting_structure": "a calculated one, made by putting other elements into a structure from the Materials Project or the Crystallography Open Database and relaxing it with the learned potential PET-OMat"}, "values": {"refractive_index_at_long_wavelengths": 1.93, "electronic_permittivity": 3.73, "refractive_index_at_589_nm": 2.0, "refractive_index_at_589_nm_by_polarisation": {"across c": 2.02, "along c": 1.97}, "birefringence_at_long_wavelengths": 0.042, "birefringence_at_589_nm": 0.047, "abbe_number": 18, "onset_of_direct_absorption_at_1_per_μm_eV": 3.31, "onset_above_band_gap_eV": 0.26, "onset_of_direct_absorption_at_10_per_μm_eV": 4.23, "direct_absorption_at_589_nm_per_μm": 0, "efficiency_of_an_ideal_solar_cell_0.5_μm_thick_by_direct_absorption_percent": 1.7}, "ground_state": {"method": "r²SCAN+rVV10", "program": "dft", "energy_above_hull_meV_per_atom": 14, "magnetic_order": "none"}, "notes_on_the_results": {"notes": ["Every transition is moved up by 0.48 eV, which makes the least direct gap 3.27 eV, as in HSE06. The band gap in HSE06 is 3.05 eV, and without phonons nothing is absorbed between the two.", "The transition across r²SCAN+rVV10's least direct gap, at the zone-boundary point k = (0, 0, 1.5), is weak: its Kane energy 2|p|²/m is 0.53 eV, as a mean over polarisations (0.00 across c and 1.6 along c). The first transition at that point whose mean Kane energy is 1 eV or more lies 1.48 eV higher.", "Some polarisation reaches 1 per μm at 3.27 eV, and at 3.68 eV all of them do, a spread of 0.41 eV. By axis, it is first reached at 3.68 eV across c and 3.27 eV along c.", "Up to 10 eV, the mean ε₂, smoothed by 0.1 eV, has peaks of 4.1 at 5.5 eV, 6.0 at 6.7 eV and 4.7 at 8.8 eV.", "Sunlight (AM1.5G) offers 1.6 mA/cm² above the band gap of 3.05 eV, of which a film 500 nm thick on a mirror, with no reflection at its front, absorbs 0.7 by direct transitions. With only the radiative loss of a perfect absorber with that gap, a film's efficiency would be 1.7%.", "Spin–orbit coupling, which is left out, narrows the least direct gap by 0.08 eV, and may move the onsets by as much."]}, "run_times": {"this_property": ["HSE06 single point with band energies (12 atoms, 49 k-points, bands at 6 k-points): 43 s on 16 vCPUs (Intel Xeon).", "r²SCAN+rVV10 single point with independent-particle optics (12 atoms, 49 k-points, 133 bands, k·p interpolation between the k-points): 79 s on 4 vCPUs (Intel Xeon).", "r²SCAN+rVV10 single point with independent-particle optics (12 atoms, 49 k-points, 1 k-point for the optics, 43 empty bands): 52 s on 4 vCPUs (Intel Xeon).", "Together these used 20 vCPU-minutes."]}}